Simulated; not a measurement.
{"formula": "BaLaAgTeSe2", "space_group": "Cmcm", "property": "band gap", "method": {"name": "HSE06, without phonons or spin–orbit coupling, but for the values that name the coupling", "program": "dft", "known_error": "In our tests on 80 compounds of Cu or Ag, HSE06 missed the measured gap by 0.35 eV on average, and was usually too narrow."}, "notes": ["The change that spin–orbit coupling makes to the gap is from HSE06 made self-consistent with it.", "Coordinates of k are in the reciprocal axes of the conventional cell."], "structure": {"cell": {"a": 4.412, "b": 14.653, "c": 11.638}, "sites": [["Ag", "4c", 0, 0.4765, 0.25], ["Ba", "4c", 0, 0.7719, 0.25], ["La", "4a", 0, 0, 0], ["Te", "4c", 0, 0.0933, 0.25], ["Se", "8f", 0, 0.3677, 0.0677]], "relaxed_in": "r²SCAN+rVV10", "starting_structure": "a calculated one from the Open Quantum Materials Database"}, "values": {"band_gap_eV": 1.92, "gap_type": "indirect", "valence_top_at": "Γ", "conduction_bottom_at": "zone-boundary point k = (0, 1, 0)", "least_direct_gap_eV": 2.08, "least_direct_gap_at": "zone-boundary point k = (0, 1, 0)", "band_gap_with_spin_orbit_eV": 1.78, "least_direct_gap_with_spin_orbit_eV": 1.91}, "ground_state": {"method": "r²SCAN+rVV10", "program": "dft", "energy_above_hull_meV_per_atom": 40, "band_gap_eV": 1.58, "band_gap_with_spin_orbit_eV": 1.47, "magnetic_order": "none"}, "run_times": {"this_property": ["HSE06 single point with band energies (12 atoms, 24 k-points, bands at 2 k-points): 33 s on 16 vCPUs (AMD EPYC).", "HSE06 single point (12 atoms, 12 k-points): 13 s on 16 vCPUs (AMD EPYC).", "HSE06+SOC single point (12 atoms, 12 k-points): 80 s on 16 vCPUs (AMD EPYC).", "Together these used 34 vCPU-minutes."]}}